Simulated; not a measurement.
{"formula": "CoMnCr2Se6", "space_group": "R3", "property": "Bader charges", "method": {"name": "r²SCAN, with Bader's analysis of the density", "program": "our DFT code", "known_error": "In our tests on over 100 crystals, our DFT code's and VASP's mean charges of an element differed by 0.01 e in the median, and by about 0.3 e at most, in perchlorates, where our DFT code's match a calculation with all the electrons."}, "notes": ["A Bader charge is not an oxidation state: in a salt it's usually smaller, and in an alloy it also counts how the atoms share the space.", "Our own script averages the atoms' charges, and gives any maximum of the density on a bond between two like atoms of a non-metal or metalloid to those atoms.", "Electrons between the atoms, as in an electride, count as an atom's unless the density has a maximum there.", "The remaining notes are on the crystal's structure and ground state.", "Without a U, r²SCAN can turn an insulating sulfide or selenide with moments into a metal, as r²SCAN did GaV₄S₈ in our tests, though most such metals had no gap in HSE06 either.", "r²SCAN can give a metal moments that are too large, or that the real one lacks, and can choose the wrong order."], "caution": "The crystal's structure or ground state is in some doubt; see the notes after the results.", "structure": {"cell": {"a": 6.323, "c": 16.8}, "sites": [["Co", "3a", 0, 0, 0], ["Mn", "3a", 0, 0, 0.4981], ["Cr", "3a", 0, 0, 0.1892], ["Cr", "3a", 0, 0, 0.6872], ["Se", "9b", 0.003, 0.697, 0.0904], ["Se", "9b", 0.0098, 0.3556, 0.2614]], "relaxed_in": "r²SCAN", "starting_structure": "a calculated one from the Alexandria database"}, "values": {"mean_charges_e": {"Co": 0.65, "Mn": 1.16, "Cr": 1.24, "Se": -0.72}, "mean_basin_volumes_Å3": {"Co": 10.8, "Mn": 11.0, "Cr": 10.8, "Se": 25.1}}, "ground_state": {"method": "r²SCAN", "program": "our DFT code", "energy_above_hull_meV_per_atom": 93, "magnetic_order": "ferromagnetic"}, "notes_on_the_results": {"notes": ["The remaining notes are on the crystal's structure and ground state.", "The Co and Mn ions lie on a symmetry axis and, by a rough count from the net moment, may have their d level partly filled, and no run started from a Jahn–Teller distortion that alternates from ion to ion. So r²SCAN could have missed a gap that needs such a distortion, or an order of the orbitals or charges."]}, "run_times": {"this_property": ["Our DFT code, r²SCAN single point with Bader charges (10 atoms, 448 k-points, spin-polarised): 82 s on 16 vCPUs (AMD EPYC)."]}}